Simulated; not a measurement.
{"formula": "MgZnS2", "space_group": "Cm", "property": "lattice thermal conductivity", "of": {"temperature_K": 300}, "method": {"name": "the phonons' Boltzmann equation with three-phonon, four-phonon and isotope scattering, and wave-like tunnelling between branches, on forces from r²SCAN", "program": "The DFT code, phono3py 4.13 and FourPhonon 1.3, with our own scripts for the force constants", "known_error": "In our test of r²SCAN near 300 K on 44 crystals that are bonded in three dimensions, it lay typically 13% above single crystals' measured values and 50% above polycrystals', and one in ten was off by a factor of 2."}, "notes": ["Mg and Zn are ordered here on sites with like surroundings, over which a real sample may mix them at random. The conductivity is the ordered model's. Scattering by disorder is left out, so the disordered alloy's may be several times lower, above all where it mixes unlike masses.", "The conductivity is a mean over directions, for the perfect lattice as it is at 0 K, whether or not that survives to this temperature.", "The force constants were fitted to the forces in 178 randomly displaced supercells, with Born charges found by perturbation theory with r²SCAN.", "The strongest bonds set the cubic forces' share, which says little of a loosely held atom.", "The carriers' medians are weighted by the heat that each mode carries, and that of the free path needn't be the product of the other two. These medians follow whichever modes still carry the heat, so more scattering can raise them.", "Branches are counted from the lowest at each wavevector.", "The phonons' mesh has 1,350 wavevectors, and a listed mode's share of the heat is that of all its equivalent wavevectors together. The modes nearest Γ also stand for the longer waves that the mesh misses, so their shares, and those of the lowest frequencies, depend on the mesh.", "Tunnelling between branches is in the conductivity, and is left out of the shares of the heat and of the medians.", "The grains' walls are taken to scatter every phonon. The values by axis within one grain include tunnelling.", "An element's sites are numbered in the order in which the structure lists them.", "Wavevectors q are in the reciprocal axes of the conventional cell.", "The remaining notes are on the crystal's structure and ground state.", "The gap in r²SCAN is typically 20 to 30% too narrow, by our tests."], "structure": {"cell": {"a": 12.955, "b": 3.899, "c": 6.781, "beta": 99.9}, "sites": [["Mg", "2a", 0, 0, 0], ["Mg", "2a", 0.2462, 0, 0.7398], ["Zn", "2a", 0.4947, 0, 0.4924], ["Zn", "2a", 0.7485, 0, 0.249], ["S", "2a", 0.1913, 0, 0.0678], ["S", "2a", 0.4372, 0, 0.8008], ["S", "2a", 0.6784, 0, 0.5451], ["S", "2a", 0.9322, 0, 0.3161]], "relaxed_in": "r²SCAN", "starting_structure": "a calculated one from the Alexandria database"}, "values": {"conductivity_W_per_m_K": 14, "conductivity_by_axis_W_per_m_K": {"a": 14, "b": 16, "c": 12}, "isotopically_pure_conductivity_W_per_m_K": 14, "conductivity_in_100_nm_grains_W_per_m_K": 6.4, "conductivity_by_axis_within_one_100_nm_grain_W_per_m_K": {"a": 5.7, "b": 8.4, "c": 5.3}, "frequency_below_which_heat_is_carried_in_100_nm_grains_cm-1": {"50%": 73, "90%": 150}, "percent_of_heat_by_the_lowest_three_branches_in_100_nm_grains": 61, "lattice_thermal_diffusivity_mm2_per_s": 7.8, "isochoric_heat_capacity_MJ_per_m3_K": 1.75, "heat_carriers": {"median_free_path_nm": 130, "median_speed_km_per_s": 3.0, "median_lifetime_ps": 42, "percent_of_heat_capacity_that_carries_half_the_heat": 0.89}, "frequency_below_which_heat_is_carried_cm-1": {"50%": 48, "90%": 125}, "percent_of_heat_by_frequency_cm-1": {"0 to 20": 8, "20 to 40": 28, "40 to 60": 26, "60 to 80": 16, "80 to 100": 6, "100 to 120": 5, "120 to 140": 5, "140 to 160": 3, "over 160": 4}, "percent_of_heat_by_branch": {"1": 30, "2": 29, "3": 20, "4": 3, "5": 2, "6": 3, "7 to 24": 13}, "modes_that_carry_the_most_heat": [{"branch": 3, "at": "q = (1/5, 0, 0)", "equivalent_wavevectors": 2, "frequency_cm-1": 34, "speed_km_per_s": 6.4, "lifetime_ps": 140, "percent_of_heat": 2.6}, {"branch": 3, "at": "q = (0, 1/15, 0)", "equivalent_wavevectors": 2, "frequency_cm-1": 34, "speed_km_per_s": 5.9, "lifetime_ps": 140, "percent_of_heat": 2.5}, {"branch": 3, "at": "q = (0, 0, 1/9)", "equivalent_wavevectors": 2, "frequency_cm-1": 32, "speed_km_per_s": 5.9, "lifetime_ps": 120, "percent_of_heat": 2.0}, {"branch": 2, "at": "q = (0, 0, 1/9)", "equivalent_wavevectors": 2, "frequency_cm-1": 18, "speed_km_per_s": 3.2, "lifetime_ps": 320, "percent_of_heat": 1.7}, {"branch": 2, "at": "q = (0, 1/15, 1/9)", "equivalent_wavevectors": 4, "frequency_cm-1": 25, "speed_km_per_s": 4.2, "lifetime_ps": 110, "percent_of_heat": 1.7}, {"branch": 3, "at": "q = (1/5, 1/15, 0)", "equivalent_wavevectors": 4, "frequency_cm-1": 44, "speed_km_per_s": 5.7, "lifetime_ps": 58, "percent_of_heat": 1.6}, {"branch": 2, "at": "q = (1/5, 1/15, 0)", "equivalent_wavevectors": 4, "frequency_cm-1": 28, "speed_km_per_s": 3.8, "lifetime_ps": 120, "percent_of_heat": 1.5}, {"branch": 2, "at": "q = (1/5, 0, −1/9)", "equivalent_wavevectors": 2, "frequency_cm-1": 22, "speed_km_per_s": 4.1, "lifetime_ps": 180, "percent_of_heat": 1.4}], "heat_capacity_weighted_anharmonic_linewidth_percent_of_frequency": 1.1, "cubic_forces_at_classical_thermal_displacements_percent_of_harmonic": 21, "four_phonon_percent_of_heat_carrying_phonons_scattering": 8, "tunnelling_percent_of_conductivity": 1}, "ground_state": {"method": "r²SCAN", "program": "dft", "energy_above_hull_meV_per_atom": 28, "magnetic_order": "none"}, "notes_on_the_results": {"notes": ["The conductivity would be 9% higher without four-phonon scattering, and 1% lower in the relaxation-time approximation.", "Our own correction for the longest sound waves, which phono3py's mesh samples poorly, gives 12% of the conductivity.", "By the fitted force constants, the lowest optical mode at Γ is 74 cm⁻¹, moving the atoms mostly along b, with 63% of its kinetic energy on Zn (35% on Zn2 and 28% on Zn1) and 29% on S (11% on S1); and the lowest mode of the waves that double the cell, at the zone-boundary point q = (1, 0, 0), is 56 cm⁻¹, moving the atoms mostly along b, with 61% of its kinetic energy on Zn (37% on Zn1 and 25% on Zn2) and 32% on S (15% on S4). A mode can be low because its atoms are heavy, so these shares needn't show which atom is held most loosely.", "A separate calculation of its harmonic spectrum, by frozen waves, found no imaginary mode at its own wavevectors."]}, "run_times": {"this_property": ["Drawing of randomly displaced supercells: 1 s on 4 vCPUs (AMD EPYC).", "r²SCAN single point, 112 runs: from 9 s (24 atoms, 12 k-points) to 28 s (40 atoms, 2×2×2 k-mesh) on 4 vCPUs (AMD EPYC), summing to 32 min.", "r²SCAN single point, 70 runs: from 6 s (32 atoms, 15 k-points) to 22 s (40 atoms, 12 k-points) on 16 vCPUs (AMD EPYC), summing to 13 min.", "r²SCAN DFPT permittivity and Born charges with their ground state (8 atoms, 60 k-points, further k-points of its own for the field's response): 20 s on 16 vCPUs (AMD EPYC).", "phono3py and FourPhonon, phonon Boltzmann transport with three-phonon scattering and randomly sampled four-phonon processes, after a fit of force constants to given forces (8 atoms, 1,350 three-phonon q-points): 5.1 min on 16 vCPUs (AMD EPYC).", "Together these used 7.0 vCPU-hours."]}}